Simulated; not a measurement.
{"formula": "La2Mg16Pd", "space_group": "R3m", "property": "orbital make-up of the electronic states", "method": {"name": "r²SCAN, with Löwdin's projections of the states", "program": "our DFT code", "known_error": "In our tests on 61 crystals, our DFT code and VASP agreed within 0.05 eV on a centre and 1 point on a share nine times in ten, but another choice of orbitals often changes a share by 10 to 60% of itself, and typically moves a centre by 0.1 eV, or by 0.3 for an early metal's d and 0.7 for a metal's p."}, "notes": ["Our DFT code projects the states on free atoms' orbitals, made orthogonal by Löwdin's method, and our own script averages over energy, so counts and shares are approximate.", "A shell's centre is the mean energy of the middle 80% of its filled states, over all its element's atoms, and its marks are the means around their 10% and 90% points. Its count includes its share of the bonds, so a formally empty shell has one too.", "Energies are from the Fermi level, and states are counted down to −12 eV, or −17 for La 5d. A shell may have gaps between its marks, so its centre is a mean and needn't be a level. Weight in a distant band can pull a mark far out, and the centre too.", "Densities of states are of both spins, and are converged to about 5%, except beside narrow peaks and in dips. Those at the Fermi level are averaged over about 0.1 eV, so beside a steep edge they take in its tail.", "The d shell of La is wide enough to take in part of the neighbours' states, so its weight in the filled states and at the Fermi level can be too high.", "The f shell of La is empty in the free atom, so its count is mixed in from other states, and its weight in the filled states and at the Fermi level depends much on the projection."], "caution": "Some of these results are doubtful; see the notes after them.", "structure": {"cell": {"a": 10.224, "c": 15.051}, "sites": [["La", "3a", 0, 0, 0], ["La", "3a", 0, 0, 0.3393], ["Mg", "3a", 0, 0, 0.5909], ["Mg", "9b", 0.1663, 0.8337, 0.1579], ["Mg", "9b", 0.1677, 0.8323, 0.8517], ["Mg", "9b", 0.1762, 0.8238, 0.505], ["Mg", "18c", 0.0006, 0.2954, 0.6728], ["Pd", "3a", 0, 0, 0.7765]], "relaxed_in": "r²SCAN", "starting_structure": "a calculated one from the Alexandria database"}, "values": {"filled_shells": {"La 5d": {"electrons_per_atom": 3.0, "centre_eV": -1.17, "lower_mark_eV": -3.3, "upper_mark_eV": -0.2}, "La 4f": {"electrons_per_atom": 0.1, "centre_eV": -0.88, "lower_mark_eV": -2.6, "upper_mark_eV": -0.1}, "Pd 4d": {"electrons_per_atom": 9.6, "centre_eV": -2.61, "lower_mark_eV": -3.3, "upper_mark_eV": -1.8}}, "states_at_the_fermi_level_per_eV_per_atom": 0.56, "mean_states_per_eV_per_atom_in_ranges_from_the_fermi_level": {"−1.5 to 0 eV": 0.53, "−0.3 to 0 eV": 0.56, "0 to 0.3 eV": 0.44, "0 to 1.5 eV": 0.5}, "shares_at_the_fermi_level_percent": {"La 5d": 33, "La 4f": 2, "Pd 4d": 2, "the rest": 64}, "states_at_the_fermi_level_per_eV_per_atom_of_its_element": {"La 5d": 1.72, "La 4f": 0.11, "Pd 4d": 0.16}}, "ground_state": {"method": "r²SCAN", "program": "our DFT code", "energy_above_hull_meV_per_atom": 48, "magnetic_order": "none"}, "notes_on_the_results": {"notes": ["Within 1.5 eV of the Fermi level the density of states, per eV and atom and averaged over about 0.1 eV, is highest (1.38) at the upper end of that range. Within 1.5 eV of the Fermi level it is lowest (0.31) at +0.35 eV.", "The rest of the states lies in shells that aren't named, such as most elements' outer s, or in no orbital, as between the atoms. At the Fermi level it is so large that the named shells are a poor description. Most metals' empty p shells aren't projected on, so their neighbours' counts and shares take in part of that weight."]}, "run_times": {"this_property": ["Our DFT code, r²SCAN single point with density of states (19 atoms, 5×5×5 k-mesh, 9×9×9 k-mesh for the density of states): 74 s on 16 vCPUs (AMD EPYC)."]}}